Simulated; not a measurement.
{"material": "La on β-Ga₂O₃(001)", "family": "contacts to zinc oxide and gallium oxide", "design": {"semiconductor": "beta-Ga2O3", "face": "(001)", "contact": "La"}, "name": "La on β-Ga₂O₃(001)", "semiconductor": "beta-Ga2O3", "semiconductor_face": "(001)", "contact": "La", "contact_structure": "fcc", "contact_space_group": "Fm-3m", "spin": "none, so any magnetic order is left out", "terminating_element": null, "segregated_element": null, "method": "Periodic cells of alternating semiconductor and contact, each with two interfaces and its own orientation of the contact, which takes the strain. The learned potential PET-MAD chose each cell's endings and arrangement. The DFT code then relaxed all but the semiconductor's middle in r²SCAN (PAW, 480 eV). A barrier joins r²SCAN's Fermi level to the bulk's HSE06 band edges through the electrostatic potential in that middle. It and the interface energy are means of the cell's two interfaces. The interface energy is against the bulk semiconductor and the strained contact, whose strain energy is the learned potential's, at the chemical potentials given, which are in the middle of any range that is left free, and against the pure element for any added atoms. That with no reservoir has each cell at the potentials that favour it least, of those that the two crystals allow. A relaxation has settled once its forces are under 0.12 eV/Å and the next step promises under 0.03 eV, or once they are under 0.35 eV/Å and two steps have gained under 0.03 eV.", "check_against_measurements": {"summary": "This method failed its comparison with measurements on such contacts. Against published electron barriers of 28 contacts on ZnO and β-Ga₂O₃, it was 0.57 eV off (root mean square), and 0.28 eV too low on average. The difference between two contacts was 0.75 eV off, which is worse than the 0.25 eV of predicting none, as it makes barriers vary with the metal far more than measured ones do. Compounds and interface energies are unchecked. That comparison came before the search was made to favour stoichiometric faces, and a rerun of most of its cases was still worse than predicting none. The calculated gaps of ZnO and β-Ga₂O₃ are only 2.50 and 4.19 eV, against a measured 3.35 (as quoted in Allen's thesis, University of Canterbury, 2008) and 4.88 (as quoted by Mock et al., Physical Review B 96, 245205, 2017), so hole barriers are probably too low. So these values are this method's, and aren't known to be a real contact's.", "properties": {}}, "notes": ["every interface is clean and at 0 K; the search lets the outer 3 to 4 Å of each crystal mix, which for a reactive metal can take up most or all of the contact, as that may be only 11 Å thick", "the search is short and can miss the lowest arrangement, and the barriers have no image lowering or band bending", "the k-mesh is shifted to leave out the zone's centre, so states at a band's very edge aren't sampled; a negative barrier means that the Fermi level lies in the band, and its size is rough", "in choosing the cells, any more or less O than a stoichiometric face has was priced at whichever end of the semiconductor's range of chemical potentials favours it least"], "caution": "Some of these results are doubtful; see the notes after them.", "electron_barrier_eV": -0.09, "hole_barrier_eV": 4.28, "hse06_band_gap_eV": 4.19, "interface_energy_J_per_m2": -5.18, "interface_energy_with_no_reservoir_J_per_m2": -4.15, "values_are": "means over the cells", "cells_without_a_result": 0, "barrier_standard_error_eV": 0.27, "barrier_standard_error_is": "from the 0.27 eV by which such a contact's cells usually scatter", "chemical_potentials_against_the_elements_eV": {"Ga": -2.61, "O": -1.74, "La": 0.0}, "cells": [{"contact_face": "(110)", "contact_strains_percent": [0.5, -6.2], "area_angstrom2": 74.5, "formula": "Ga61La27O97", "electron_barrier_eV": -0.09, "hole_barrier_eV": 4.28, "interface_energy_J_per_m2": -5.18, "rough_electron_barriers_at_the_semiconductors_upper_and_lower_faces_from_the_field_in_its_middle_eV": [-0.27, 0.09], "k_mesh": [4, 2, 1], "largest_force_eV_per_angstrom": 0.172, "relaxation_settled": true, "thickest_mixed_layer_angstrom": 7.8, "contact_atoms": 27, "contact_atoms_over_3.6_angstrom_from_the_semiconductors": 2, "structure_from_the_learned_potential": {"lattice_angstrom": [[-1.519, 6.128, 0.0], [-12.153, 0.0, 0.0], [4.243, 1.205, 36.321]], "species": ["O", "O", "O", "O", "O", "O", "La", "La", "La", "La", "La", "O", "Ga", "O", "O", "Ga", "O", "Ga", "O", "O", "Ga", "Ga", "O", "La", "Ga", "Ga", "Ga", "O", "O", "O", "O", "O", "O", "O", "O", "Ga", "Ga", "Ga", "Ga", "O", "O", "O", "O", "Ga", "Ga", "Ga", "Ga", "O", "O", "O", "O", "O", "O", "O", "O", "Ga", "Ga", "Ga", "Ga", "O", "O", "O", "O", "Ga", "Ga", "Ga", "Ga", "O", "O", "O", "O", "O", "O", "O", "O", "Ga", "Ga", "Ga", "Ga", "O", "O", "O", "O", "Ga", "Ga", "Ga", "Ga", "O", "O", "O", "O", "O", "O", "O", "O", "Ga", "Ga", "Ga", "Ga", "O", "O", "O", "O", "Ga", "Ga", "Ga", "Ga", "O", "O", "O", "O", "O", "O", "O", "O", "Ga", "Ga", "Ga", "Ga", "O", "O", "O", "O", "Ga", "Ga", "Ga", "Ga", "O", "O", "O", "O", "O", "O", "O", "O", "Ga", "Ga", "Ga", "Ga", "O", "O", "O", "O", "Ga", "Ga", "Ga", "Ga", "O", "O", "O", "O", "O", "O", "O", "Ga", "La", "La", "La", "O", "La", "O", "O", "Ga", "Ga", "O", "La", "La", "Ga", "La", "Ga", "La", "O", "La", "La", "La", "La", "La", "La", "La", "La", "La", "La", "La", "La", "La"], "cartesian_positions_angstrom": [[-3.998, 4.128, -16.954], [-6.477, 3.498, -14.654], [-1.552, 5.11, -14.631], [-5.748, 0.375, -14.554], [-8.731, -0.425, -14.339], [-9.453, 2.888, -14.619], [-11.092, 1.203, -14.076], [-7.579, 1.612, -13.419], [-1.999, 3.386, -12.769], [-6.303, 5.311, -12.728], [-10.104, 4.415, -12.189], [-11.955, 3.286, -13.409], [-1.228, 0.406, -11.948], [-7.752, 3.577, -12.03], [-6.864, 0.082, -11.695], [-10.018, 1.041, -11.399], [-4.36, 0.192, -10.728], [-4.687, 3.473, -10.471], [-2.036, 1.728, -10.678], [-9.696, 2.712, -10.32], [-7.87, 3.228, -10.157], [-1.077, 5.227, -10.61], [-6.262, 2.32, -9.958], [-12.147, 2.429, -9.468], [-6.061, 0.421, -9.827], [-3.024, 0.492, -9.432], [-9.272, 0.208, -9.26], [-7.744, 4.726, -9.052], [-4.517, 4.68, -8.905], [-1.386, 4.487, -8.8], [-10.754, 4.561, -8.674], [-1.546, 0.658, -8.183], [-7.645, 0.612, -8.263], [-4.56, 0.619, -8.165], [-10.647, 0.72, -8.043], [-2.979, 4.814, -7.566], [-6.037, 4.874, -7.424], [-9.134, 4.819, -7.47], [-12.202, 4.92, -7.35], [-9.07, 2.912, -7.219], [-12.181, 2.849, -7.097], [-3.036, 2.881, -7.256], [-6.092, 2.946, -7.207], [-1.594, 1.851, -6.744], [-7.567, 1.907, -6.851], [-4.58, 1.965, -6.836], [-10.568, 1.982, -6.701], [-1.564, 5.213, -6.268], [-10.627, 5.217, -6.246], [-7.602, 5.192, -6.326], [-4.51, 5.166, -6.306], [-10.628, 1.464, -4.996], [-7.594, 1.485, -5.073], [-4.558, 1.497, -5.07], [-1.528, 1.449, -5.004], [-1.519, 4.751, -4.484], [-10.634, 4.751, -4.484], [-7.596, 4.751, -4.484], [-4.557, 4.751, -4.484], [-12.153, 3.757, -4.196], [-9.115, 3.757, -4.196], [-6.076, 3.757, -4.196], [-3.038, 3.757, -4.196], [-12.153, 1.848, -3.866], [-9.115, 1.848, -3.866], [-6.076, 1.848, -3.866], [-3.038, 1.848, -3.866], [-1.519, 6.085, -3.178], [-10.634, 6.085, -3.178], [-7.596, 6.085, -3.178], [-4.557, 6.085, -3.178], [-10.634, 2.013, -2.462], [-7.596, 2.013, -2.462], [-4.557, 2.013, -2.462], [-1.519, 2.013, -2.462], [-10.634, 0.123, -1.775], [-7.596, 0.123, -1.775], [-4.557, 0.123, -1.775], [-1.519, 0.123, -1.775], [-12.153, 4.341, -1.445], [-9.115, 4.341, -1.445], [-6.076, 4.341, -1.445], [-3.038, 4.341, -1.445], [-10.634, 3.348, -1.156], [-7.596, 3.348, -1.156], [-4.557, 3.348, -1.156], [-1.519, 3.348, -1.156], [-12.153, 0.476, -0.616], [-9.115, 0.476, -0.616], [-6.076, 0.476, -0.616], [-3.038, 0.476, -0.616], [-10.634, 2.88, 0.616], [-7.596, 2.88, 0.616], [-4.557, 2.88, 0.616], [-1.519, 2.88, 0.616], [-12.153, 0.008, 1.156], [-9.115, 0.008, 1.156], [-6.076, 0.008, 1.156], [-3.038, 0.008, 1.156], [-12.153, 5.143, 1.445], [-9.115, 5.143, 1.445], [-6.076, 5.143, 1.445], [-3.038, 5.143, 1.445], [-12.153, 3.233, 1.775], [-9.115, 3.233, 1.775], [-6.076, 3.233, 1.775], [-3.038, 3.233, 1.775], [-12.153, 1.343, 2.462], [-9.115, 1.343, 2.462], [-6.076, 1.343, 2.462], [-3.038, 1.343, 2.462], [-10.634, 3.399, 3.178], [-7.596, 3.399, 3.178], [-4.557, 3.399, 3.178], [-1.519, 3.399, 3.178], [-10.634, 1.509, 3.866], [-7.596, 1.509, 3.866], [-4.557, 1.509, 3.866], [-1.519, 1.509, 3.866], [-12.153, 5.727, 4.196], [-9.115, 5.727, 4.196], [-6.076, 5.727, 4.196], [-3.038, 5.727, 4.196], [-10.634, 4.734, 4.484], [-7.596, 4.734, 4.484], [-4.557, 4.734, 4.484], [-1.519, 4.734, 4.484], [-12.158, 1.867, 5.073], [-9.124, 1.866, 5.024], [-6.058, 1.832, 5.087], [-3.027, 1.82, 5.086], [-10.55, 4.193, 6.224], [-7.688, 4.217, 6.232], [-4.61, 4.444, 6.316], [-1.503, 4.371, 6.352], [-9.164, 1.491, 6.771], [-2.985, 1.335, 6.84], [-12.103, 1.476, 6.844], [-6.047, 1.462, 6.878], [-10.63, 0.409, 7.238], [-7.632, 0.544, 7.292], [-1.409, 0.427, 7.358], [-4.532, 0.437, 7.389], [-12.01, 4.583, 7.312], [-6.254, 4.593, 7.355], [-3.105, 4.503, 7.426], [-9.09, 4.507, 7.533], [-2.901, 2.698, 8.083], [-5.963, 2.86, 8.086], [-9.242, 2.656, 8.244], [-12.164, 2.798, 8.199], [-10.635, 4.872, 8.71], [-7.666, 4.969, 8.751], [-3.878, 4.97, 9.191], [-10.834, 3.139, 9.642], [-8.421, 0.784, 9.668], [-4.427, 2.779, 9.897], [-1.119, 0.732, 9.943], [-10.758, 1.273, 10.27], [-6.432, 5.501, 10.526], [-6.236, 1.258, 10.708], [-3.195, 1.093, 10.934], [-8.886, 4.088, 12.033], [-11.409, 4.407, 11.897], [-0.756, 0.458, 12.371], [-10.761, 1.484, 12.632], [-6.875, 1.778, 12.891], [-4.769, 3.986, 12.957], [-2.901, 1.023, 13.304], [-7.056, 4.93, 13.802], [-1.895, 4.638, 13.559], [-8.845, 1.236, 14.112], [-10.264, 5.123, 14.653], [-12.476, 2.571, 16.127], [-4.766, 3.958, 15.988], [-7.154, 6.081, 16.741], [-8.735, 2.409, 16.101], [-2.868, 1.856, 17.533], [-6.441, 2.739, 18.458], [-10.074, 4.338, 18.183], [-13.437, 5.519, 17.499], [-7.502, 5.536, 20.793], [-9.644, 1.002, 20.493], [-12.864, 3.412, 20.511], [-4.029, 5.766, 20.648]]}, "structure_relaxed_in_r2scan": {"lattice_angstrom": [[-1.519, 6.128, 0.0], [-12.153, 0.0, 0.0], [3.32, 1.387, 36.651]], "species": ["O", "O", "O", "O", "O", "O", "La", "La", "La", "La", "La", "O", "Ga", "O", "O", "Ga", "O", "Ga", "O", "O", "Ga", "Ga", "O", "La", "Ga", "Ga", "Ga", "O", "O", "O", "O", "O", "O", "O", "O", "Ga", "Ga", "Ga", "Ga", "O", "O", "O", "O", "Ga", "Ga", "Ga", "Ga", "O", "O", "O", "O", "O", "O", "O", "O", "Ga", "Ga", "Ga", "Ga", "O", "O", "O", "O", "Ga", "Ga", "Ga", "Ga", "O", "O", "O", "O", "O", "O", "O", "O", "Ga", "Ga", "Ga", "Ga", "O", "O", "O", "O", "Ga", "Ga", "Ga", "Ga", "O", "O", "O", "O", "O", "O", "O", "O", "Ga", "Ga", "Ga", "Ga", "O", "O", "O", "O", "Ga", "Ga", "Ga", "Ga", "O", "O", "O", "O", "O", "O", "O", "O", "Ga", "Ga", "Ga", "Ga", "O", "O", "O", "O", "Ga", "Ga", "Ga", "Ga", "O", "O", "O", "O", "O", "O", "O", "O", "Ga", "Ga", "Ga", "Ga", "O", "O", "O", "O", "Ga", "Ga", "Ga", "Ga", "O", "O", "O", "O", "O", "O", "O", "Ga", "La", "La", "La", "O", "La", "O", "O", "Ga", "Ga", "O", "La", "La", "Ga", "La", "Ga", "La", "O", "La", "La", "La", "La", "La", "La", "La", "La", "La", "La", "La", "La", "La"], "cartesian_positions_angstrom": [[-3.996, 3.889, -17.287], [-6.486, 3.513, -14.718], [-1.501, 5.096, -14.755], [-5.73, 0.428, -14.55], [-8.764, -0.414, -14.604], [-9.488, 2.697, -15.201], [-11.246, 1.084, -14.173], [-7.629, 1.646, -13.578], [-1.963, 3.392, -12.985], [-6.326, 5.297, -12.788], [-10.225, 4.508, -12.302], [-11.872, 3.283, -13.614], [-1.31, 0.457, -11.967], [-7.879, 3.563, -12.139], [-6.91, 0.11, -11.882], [-10.098, 0.998, -11.394], [-4.46, 0.149, -10.715], [-4.816, 3.471, -10.428], [-2.115, 1.657, -10.603], [-9.943, 2.816, -10.541], [-8.067, 3.204, -10.276], [-1.171, 5.215, -10.65], [-6.467, 2.277, -9.98], [-12.221, 2.46, -9.5], [-6.22, 0.388, -10.06], [-3.094, 0.467, -9.437], [-9.21, 0.274, -9.266], [-7.956, 4.754, -9.214], [-4.577, 4.667, -8.855], [-1.436, 4.514, -8.81], [-10.8, 4.606, -8.672], [-1.595, 0.644, -8.141], [-7.672, 0.584, -8.095], [-4.524, 0.614, -8.106], [-10.651, 0.747, -8.054], [-2.967, 4.846, -7.581], [-5.995, 4.918, -7.37], [-9.161, 4.849, -7.492], [-12.214, 4.964, -7.383], [-9.084, 2.948, -7.201], [-12.207, 2.868, -7.09], [-3.044, 2.919, -7.192], [-6.086, 2.986, -7.171], [-1.601, 1.859, -6.748], [-7.572, 1.951, -6.845], [-4.584, 1.978, -6.842], [-10.592, 2.01, -6.726], [-1.555, 5.234, -6.251], [-10.654, 5.206, -6.222], [-7.595, 5.155, -6.318], [-4.483, 5.185, -6.26], [-10.628, 1.505, -4.993], [-7.593, 1.524, -5.046], [-4.562, 1.52, -5.048], [-1.527, 1.475, -4.987], [-1.519, 4.751, -4.484], [-10.634, 4.751, -4.484], [-7.596, 4.751, -4.484], [-4.557, 4.751, -4.484], [-12.153, 3.757, -4.196], [-9.115, 3.757, -4.196], [-6.076, 3.757, -4.196], [-3.038, 3.757, -4.196], [-12.153, 1.848, -3.866], [-9.115, 1.848, -3.866], [-6.076, 1.848, -3.866], [-3.038, 1.848, -3.866], [-1.519, 6.085, -3.178], [-10.634, 6.085, -3.178], [-7.596, 6.085, -3.178], [-4.557, 6.085, -3.178], [-10.634, 2.013, -2.462], [-7.596, 2.013, -2.462], [-4.557, 2.013, -2.462], [-1.519, 2.013, -2.462], [-10.634, 0.123, -1.775], [-7.596, 0.123, -1.775], [-4.557, 0.123, -1.775], [-1.519, 0.123, -1.775], [-12.153, 4.341, -1.445], [-9.115, 4.341, -1.445], [-6.076, 4.341, -1.445], [-3.038, 4.341, -1.445], [-10.634, 3.348, -1.156], [-7.596, 3.348, -1.156], [-4.557, 3.348, -1.156], [-1.519, 3.348, -1.156], [-12.153, 0.476, -0.616], [-9.115, 0.476, -0.616], [-6.076, 0.476, -0.616], [-3.038, 0.476, -0.616], [-10.634, 2.88, 0.616], [-7.596, 2.88, 0.616], [-4.557, 2.88, 0.616], [-1.519, 2.88, 0.616], [-12.153, 0.008, 1.156], [-9.115, 0.008, 1.156], [-6.076, 0.008, 1.156], [-3.038, 0.008, 1.156], [-12.153, 5.143, 1.445], [-9.115, 5.143, 1.445], [-6.076, 5.143, 1.445], [-3.038, 5.143, 1.445], [-12.153, 3.233, 1.775], [-9.115, 3.233, 1.775], [-6.076, 3.233, 1.775], [-3.038, 3.233, 1.775], [-12.153, 1.343, 2.462], [-9.115, 1.343, 2.462], [-6.076, 1.343, 2.462], [-3.038, 1.343, 2.462], [-10.634, 3.399, 3.178], [-7.596, 3.399, 3.178], [-4.557, 3.399, 3.178], [-1.519, 3.399, 3.178], [-10.634, 1.509, 3.866], [-7.596, 1.509, 3.866], [-4.557, 1.509, 3.866], [-1.519, 1.509, 3.866], [-12.153, 5.727, 4.196], [-9.115, 5.727, 4.196], [-6.076, 5.727, 4.196], [-3.038, 5.727, 4.196], [-10.634, 4.734, 4.484], [-7.596, 4.734, 4.484], [-4.557, 4.734, 4.484], [-1.519, 4.734, 4.484], [-12.152, 1.846, 5.055], [-9.118, 1.84, 4.98], [-6.071, 1.798, 5.052], [-3.024, 1.811, 5.054], [-10.566, 4.201, 6.205], [-7.689, 4.205, 6.203], [-4.597, 4.386, 6.282], [-1.511, 4.37, 6.321], [-9.122, 1.431, 6.726], [-2.984, 1.335, 6.844], [-12.109, 1.49, 6.874], [-6.062, 1.376, 6.858], [-10.631, 0.41, 7.22], [-7.629, 0.449, 7.253], [-1.412, 0.422, 7.325], [-4.522, 0.384, 7.26], [-12.009, 4.582, 7.309], [-6.246, 4.542, 7.334], [-3.109, 4.485, 7.424], [-9.095, 4.475, 7.584], [-2.969, 2.687, 8.072], [-5.965, 2.791, 8.014], [-9.152, 2.628, 8.099], [-12.212, 2.846, 8.16], [-10.647, 4.86, 8.733], [-7.572, 4.887, 8.709], [-3.89, 4.943, 9.14], [-11.261, 3.356, 9.871], [-8.7, 0.96, 9.706], [-4.56, 2.78, 9.886], [-1.226, 0.644, 10.076], [-10.975, 1.483, 10.365], [-6.688, 5.537, 10.633], [-6.503, 1.28, 10.795], [-3.346, 1.118, 10.96], [-9.131, 4.016, 12.015], [-11.709, 4.605, 11.972], [-0.938, 0.589, 12.455], [-10.93, 1.578, 12.891], [-7.13, 1.8, 13.02], [-4.957, 4.035, 12.916], [-3.044, 1.112, 13.356], [-7.341, 4.95, 13.859], [-2.1, 4.726, 13.739], [-9.045, 1.178, 14.423], [-10.452, 4.966, 14.671], [-12.702, 2.241, 16.514], [-5.135, 4.219, 15.899], [-7.688, 5.729, 16.982], [-8.802, 1.97, 16.608], [-3.585, 1.64, 17.508], [-5.931, 2.883, 19.375], [-10.916, 4.175, 18.267], [-14.204, 5.432, 17.464], [-8.404, 5.557, 20.836], [-10.479, 0.944, 20.386], [-13.814, 3.597, 20.742], [-4.881, 6.136, 20.857]]}}], "notes_on_the_results": {"notes": ["in cell 1 one or more of the contact's atoms have at least four O neighbours, as in their oxide, which the mixed layer's thickness can miss; the barrier is that of this reacted interface", "at electron barriers under 0.31 eV the Fermi level is inside r²SCAN's own conduction band, whose electrons may hold the barrier up", "in its cell the two crystals have mixed, so the interface isn't abrupt: the barrier there is that of the mixed layer found, and not of the contact's own crystal and face, and the interface energy includes the heat of that reaction, as far as this thin cell and short search let it go", "the search could add or remove atoms at the chemical potentials given, as if from a reservoir, and the interface energy includes what that gained; had the two crystals been their only source, with pure elements left over, the same cells would give −4.15 J/m², or less if those elements reacted in turn", "in cell 1 the thin contact has sheared, changed its structure or lost its order, as most atoms in its middle have left its crystal's sites, and the interface energy includes what that gained", "the valence edge is the highest level on the k-mesh, without spin–orbit coupling, so the gap and the hole barrier may be a little over this method's converged values"]}, "run_times": ["structure search with the learned potential PET-MAD, 2 runs (185 to 205 atoms): 781 to 861 s each on 16 vCPUs (AMD EPYC).", "r²SCAN relaxation (185 atoms): 649 s on 16 vCPUs (AMD EPYC).", "r²SCAN single point (185 atoms): 443 s on 16 vCPUs (AMD EPYC)."]}